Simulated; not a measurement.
{"formula": "Ta5Cu", "space_group": "Cmmm", "property": "plasma frequency and Fermi velocity", "method": {"name": "r²SCAN", "program": "The DFT code and BoltzTraP2 26.3.1", "known_error": "In our tests on 28 metals, its plasma frequencies missed the measured ones by 13% in the median and were mostly too high, most of all in the magnets Fe and FeSn, at 1.7 and 2.6 times the measured."}, "notes": ["BoltzTraP2 interpolated the bands from 822 irreducible k-points. The sums over the Fermi surface are at 300 K, without spin–orbit coupling. The plasma frequency is Drude's, unscreened. All electrons are taken to have one mean free path λ, which isn't calculated. Correlations that make electrons heavier are left out."], "structure": {"cell": {"a": 4.516, "b": 13.342, "c": 3.39}, "sites": [["Ta", "2a", 0, 0, 0], ["Ta", "4i", 0, 0.3365, 0], ["Ta", "4j", 0, 0.1637, 0.5], ["Cu", "2c", 0.5, 0, 0.5]], "relaxed_in": "r²SCAN", "starting_structure": "a calculated one from the Alexandria database"}, "values": {"plasma_frequency_eV": 5.1, "rms_fermi_velocity_1e5_m_per_s": 4.08, "resistivity_times_mean_free_path_1e-16_ohm_m2": 8.25, "lowest_plasma_frequency_eV": 4.47, "highest_plasma_frequency_eV": 5.83, "resistivity_times_mean_free_path_along_best_axis_1e-16_ohm_m2": 6.23, "resistivity_times_mean_free_path_along_worst_axis_1e-16_ohm_m2": 10.5}, "ground_state": {"method": "r²SCAN", "program": "dft", "energy_above_hull_meV_per_atom": 110, "magnetic_order": "none"}, "notes_on_the_results": {"notes": ["The plasma frequency is 5.83 eV along c, 4.91 along b and 4.47 along a, with a root mean square of 5.10. On their own k-mesh, these sums have 1.02 states per eV and atom at the Fermi level.", "The resistivity times λ is 6.23 × 10⁻¹⁶ Ω m² along c, 9.27 along b and 10.5 along a, with a harmonic mean of 8.25."]}, "run_times": {"this_property": ["r²SCAN single point with band energies, 3 runs (6 atoms, 384 k-points): from 23 s (bands at 132 k-points) to 35 s (bands at 320 k-points) on 4 vCPUs (Intel Xeon), summing to 87 s.", "r²SCAN single point with band energies, 2 runs (6 atoms, 384 k-points): 9 s (bands at 336 k-points) and 12 s (bands at 822 k-points) on 16 vCPUs (Intel Xeon).", "BoltzTraP2, band interpolation and Boltzmann transport, 3 runs (6 atoms, 6 bands): from 7 s (132 irreducible k-points) to 10 s (822 irreducible k-points) on 4 vCPUs (Intel Xeon), summing to 25 s.", "Together these used 13 vCPU-minutes."]}}